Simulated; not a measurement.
{"conductor": "RhAl (CsCl type)", "space_group": "Pm-3m (221)", "shape": "a free-standing wire along [100]", "atoms_in_the_bare_cut's_repeat": "Al6Rh6", "nominal_diameter_nm_at_r²SCAN's_lattice": 0.82, "series": ["The wires of RhAl (CsCl type) along [100]", "Conductors' bare wires of about 0.8 nm in diameter"], "about": "The ballistic conductance counts the channels that are open along the current, with the atoms at rest. It's the most that this perfect periodic structure could pass, with ideal contacts, and isn't a resistivity: a real line conducts far less once it's longer than a mean free path, and roughness can scatter its surface's states most.", "method": "Plane-wave PAW DFT in VASP, in r²SCAN, PBEsol, RPBE and PBEsol+SOC, at 450 eV, with the datasets Al and Rh_pv, about 11 Å of vacuum and no dipole correction. The structure is r²SCAN's, and in PBEsol and RPBE it's scaled evenly to that method's own bulk volume, without being relaxed again. PBEsol+SOC adds spin–orbit coupling to PBEsol's converged potential, without further self-consistency. The self-consistent run, which gives the work function, has a Gaussian smearing of 0.06 eV, and k-points that span 60 Å or more. In its fixed potential we took the bands and their slopes at 106 k-points in r²SCAN, on a mesh that is 7 times as fine near the Fermi level. Our own script then continued each level linearly across its cell of that mesh, found the chemical potential at 300 K, and averaged the number of open channels over the electrons' energies. The bulk's values are calculated likewise, along the same direction. The nominal diameter and cross-section are those of a cylinder that holds the conductor's atoms at the bulk's mean volume for an atom. The excess energy is at 0 K, over as much of the bulk crystal as its atoms make. 1 fΩ m² is 10⁻¹⁵ Ω m², and one quantum is 77.5 µS.", "structure_found_by": "Of the round cuts of about this diameter through the crystal, we took the one that breaks the fewest bonds for its girth and keeps near the formula, by a count of bonds and not by DFT. It keeps r²SCAN's bulk lattice along its axis, in the shortest repeat. PBEsol relaxed all its atoms, both as cut and from a shaken start with no symmetry. The shaken one ended no lower, to within 5 meV, so r²SCAN then relaxed the other. Longer repeats and other packings weren't searched, so it needn't be the lowest form, and a real wire might reconstruct or break up. r²SCAN's relaxation has 0.1 eV of smearing, and k-points that span 40 Å or more. With those it also tried a start with parallel moments and one with mixed signs. No moment of 0.1 μB stayed that lowers the cell by 3 meV, so the final runs start with no spin. r²SCAN was also searched again with its final run's settings, from parallel and mixed moments, and the lowest settled state is taken if it's over 3 meV lower, in that method alone and with no further relaxation.", "tests": "Our sums gave free electrons' exact conductance within 1% in one, two and three dimensions, but they can miscount at a node or a small gap, usually upwards, unless the mesh there is very fine. Several metals' bulk conductances are within about 1% of those that a second code, our DFT code, gave by another method, and CoSi's and CuAl2's within 3%. A finer mesh moved most tested bulks' by at most about 1%. In six wires, of Cu, Ru, Mo, NiAl, CoSi and NbAs, a cutoff of 600 eV, 5 Å more vacuum or denser k-points in the self-consistent run moved r²SCAN's conductance by at most 1.3%, its excess energy by 0.2% and its work function by 0.09 eV (2%). Two other settings matter more. ", "lab_check": "The conductance hasn't been checked against measurements. The work functions missed our check, on 24 clean faces of ten elements, in films of 1.5 nm or more, against Derry, Kern and Worth's recommended values (as arXiv:1902.07811 quotes them). On average r²SCAN's were 0.28 eV (5.9%) off, PBEsol's 0.20 eV (4.2%) and RPBE's 0.41 eV (8.7%), mostly too low, where our mark was 5%. Their changes between faces were 38 to 43% off, against a mark of 35%, though about 89% had the right sign.", "results": {"r²SCAN": {"ballistic_conductance_along": {"[100]": {"in_quanta_of_2e2_over_h": 6.23, "per_area_of_the_cross_section_per_fOhm_m2": 0.908, "the_bulk's_per_fOhm_m2": 0.469, "over_the_bulk's": 1.94, "quanta_with_the_chemical_potential_shifted_by_eV": {"-0.2": 5.95, "-0.1": 6.02, "+0.1": 6.0, "+0.2": 5.5}, "conductivity_over_the_bulk's_if_all_states_had_one_lifetime": 1.54}}, "density_of_states_at_the_chemical_potential_per_eV_and_atom_of_the_conductor": 0.463, "the_bulk's_density_of_states": 0.217, "work_function_eV": 4.23, "excess_energy_eV_per_atom": 0.953, "excess_energy_per_nominal_surface_J_m2": 2.38}, "PBEsol": {"lengths_scaled_by": 0.9982, "ballistic_conductance_along": {"[100]": {"in_quanta_of_2e2_over_h": 5.95, "per_area_of_the_cross_section_per_fOhm_m2": 0.87, "the_bulk's_per_fOhm_m2": 0.482, "over_the_bulk's": 1.8, "quanta_with_the_chemical_potential_shifted_by_eV": {"-0.2": 5.95, "-0.1": 5.99, "+0.1": 5.99, "+0.2": 5.64}, "conductivity_over_the_bulk's_if_all_states_had_one_lifetime": 1.43}}, "density_of_states_at_the_chemical_potential_per_eV_and_atom_of_the_conductor": 0.466, "the_bulk's_density_of_states": 0.233, "work_function_eV": 4.29, "excess_energy_eV_per_atom": 0.985, "excess_energy_per_nominal_surface_J_m2": 2.47}, "RPBE": {"lengths_scaled_by": 1.0138, "ballistic_conductance_along": {"[100]": {"in_quanta_of_2e2_over_h": 5.71, "per_area_of_the_cross_section_per_fOhm_m2": 0.81, "the_bulk's_per_fOhm_m2": 0.479, "over_the_bulk's": 1.69, "quanta_with_the_chemical_potential_shifted_by_eV": {"-0.2": 5.95, "-0.1": 5.96, "+0.1": 5.95, "+0.2": 5.16}, "conductivity_over_the_bulk's_if_all_states_had_one_lifetime": 1.34}}, "density_of_states_at_the_chemical_potential_per_eV_and_atom_of_the_conductor": 0.457, "the_bulk's_density_of_states": 0.254, "work_function_eV": 4.11, "excess_energy_eV_per_atom": 0.802, "excess_energy_per_nominal_surface_J_m2": 1.95}, "PBEsol+SOC": {"lengths_scaled_by": 0.9982, "ballistic_conductance_along": {"[100]": {"in_quanta_of_2e2_over_h": 5.87, "per_area_of_the_cross_section_per_fOhm_m2": 0.858, "the_bulk's_per_fOhm_m2": 0.478, "over_the_bulk's": 1.79, "quanta_with_the_chemical_potential_shifted_by_eV": {"-0.2": 5.99, "-0.1": 5.98, "+0.1": 5.96, "+0.2": 5.38}, "conductivity_over_the_bulk's_if_all_states_had_one_lifetime": 1.42}}, "density_of_states_at_the_chemical_potential_per_eV_and_atom_of_the_conductor": 0.458, "the_bulk's_density_of_states": 0.234}}, "agreement_on_the_conductance_per_area": {"[100]": {"range_across_methods_as_percent_of_their_mean": 11, "it_is": "above the bulk's in every method"}}, "inside_the_wire": {"about": "In r²SCAN. The shares of the conductance along [100] weigh each state by its projections on the atoms' spheres, which favour d orbitals.", "a_bond_joins_atoms_of_the_ideal_cut_within_A": 3.09, "percent_of_the_bulk's_bonds_lost": 31, "mean_change_in_a_bond's_length_percent": -1.9, "widest_distance_across_between_nuclei_A": 7.2, "percent_of_atoms_that_lost_a_bond": 83, "percent_of_the_conductance_on_those": 85}, "structure_in_r²SCAN": {"repeat_A": [[2.9774, 0.0, 0.0]], "currents'_directions": {"[100]": [1.0, 0.0, 0.0]}, "atoms_A": [["Rh", 0.0, 3.935, 7.339], ["Al", 1.489, 5.398, 8.803], ["Al", 1.489, 5.441, 5.816], ["Al", 1.489, 2.412, 8.845], ["Rh", 0.0, 6.802, 7.306], ["Rh", 0.0, 3.902, 10.205], ["Al", 1.489, 2.446, 5.849], ["Rh", 0.0, 3.923, 4.548], ["Rh", 0.0, 1.144, 7.327], ["Rh", 0.0, 6.874, 10.278], ["Al", 1.489, 8.169, 8.759], ["Al", 1.489, 5.355, 11.573]]}, "run_times": ["r²SCAN relaxation of a bulk crystal, in VASP, 2 runs (2 atoms): 19 to 41 s each on 16 vCPUs (AMD EPYC, Intel Xeon).", "r²SCAN bands of a bulk crystal, in VASP (2 atoms): 330 s on 16 vCPUs (AMD EPYC).", "PBEsol relaxation of a bulk crystal, in VASP, 2 runs (2 atoms): 8 to 13 s each on 16 vCPUs (AMD EPYC).", "PBEsol bands of a bulk crystal, in VASP (2 atoms): 99 s on 16 vCPUs (AMD EPYC).", "RPBE relaxation of a bulk crystal, in VASP, 2 runs (2 atoms): 7 to 17 s each on 16 vCPUs (Intel Xeon).", "RPBE bands of a bulk crystal, in VASP (2 atoms): 109 s on 16 vCPUs (AMD EPYC).", "PBEsol bands with spin–orbit coupling of a bulk crystal, in VASP (2 atoms): 433 s on 16 vCPUs (AMD EPYC).", "PBEsol relaxation of a wire, in VASP, 2 runs (12 atoms): 151 to 153 s each on 16 vCPUs (AMD EPYC, Intel Xeon).", "r²SCAN relaxation of a wire, in VASP (12 atoms): 172 s on 16 vCPUs (AMD EPYC).", "r²SCAN single point of a wire, in VASP, 4 runs (12 atoms): 239 to 735 s each on 16 vCPUs (AMD EPYC, Intel Xeon).", "r²SCAN bands of a wire, in VASP (12 atoms): 1,171 s on 16 vCPUs (AMD EPYC).", "r²SCAN single point of a bulk crystal, in VASP (2 atoms): 47 s on 16 vCPUs (Intel Xeon).", "PBEsol bands of a wire, in VASP (12 atoms): 599 s on 16 vCPUs (AMD EPYC).", "PBEsol single point of a bulk crystal, in VASP (2 atoms): 13 s on 16 vCPUs (Intel Xeon).", "RPBE bands of a wire, in VASP (12 atoms): 527 s on 16 vCPUs (AMD EPYC).", "RPBE single point of a bulk crystal, in VASP (2 atoms): 14 s on 16 vCPUs (Intel Xeon).", "PBEsol bands with spin–orbit coupling of a wire, in VASP (12 atoms): 1,598 s on 16 vCPUs (AMD EPYC)."]}